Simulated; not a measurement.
{"formula": "Mg10Si3O14F4", "space_group": "Pnnm", "property": "dielectric response", "method": {"name": "r²SCAN perturbation theory, at 0 K", "program": "dft", "known_error": "In our tests against measurements, in r²SCAN, electronic permittivities of main-group and closed-shell compounds were typically 4% too high (65 crystals), and static ones under 20 were 4% off (85, mostly measured at room temperature)."}, "notes": ["The indices and the reflectance, at normal incidence, hold well below the gap and above the vibrations, and the polarisability is by Clausius and Mossotti's relation. A single permittivity is a mean over directions, and the single index and the reflectance follow from the mean electronic permittivity. The principal indices are listed lowest first, and the birefringence is their spread.", "Tensors have x along a and y in the plane of a and b, and a Born tensor is that of the atom at its site's listed position, with a row for each direction of the field. An element's sites are numbered in the structure's order.", "The listed frequencies are harmonic, at Γ and transverse, with each degenerate set given once. Stability away from Γ wasn't calculated.", "The remaining notes are on the crystal's structure and ground state.", "The measured crystal that matches it was made under high pressure, and may be only metastable at normal pressure.", "The gap in r²SCAN is typically 20 to 30% too narrow, by our tests."], "structure": {"cell": {"a": 5.031, "b": 13.944, "c": 8.629}, "sites": [["Mg", "4e", 0, 0, 0.3464], ["Mg", "4f", 0, 0.5, 0.3166], ["Mg", "4g", 0.3356, 0.1707, 0], ["Mg", "8h", 0.1519, 0.8244, 0.1797], ["Si", "2a", 0, 0, 0], ["Si", "4g", 0.0087, 0.3757, 0], ["O", "4g", 0.0074, 0.2563, 0], ["O", "4g", 0.2873, 0.5796, 0], ["O", "4g", 0.3076, 0.9192, 0], ["O", "8h", 0.1461, 0.0732, 0.1458], ["O", "8h", 0.1711, 0.4097, 0.1585], ["F", "8h", 0.0073, 0.2575, 0.3352]], "relaxed_in": "r²SCAN", "starting_structure": "a measured one from the Crystallography Open Database"}, "values": {"static_permittivity": 7.91, "electronic_permittivity": 2.67, "ionic_permittivity": 5.25, "refractive_index": 1.63, "principal_refractive_indices": [1.628, 1.633, 1.637], "birefringence": 0.009, "reflectance_below_the_gap": 0.058, "electronic_polarisability_Å3_per_formula_unit": 25.8, "static_permittivity_tensor": [[8.44, 0, 0], [0, 7.98, 0], [0, 0, 7.32]], "electronic_permittivity_tensor": [[2.68, 0, 0], [0, 2.65, 0], [0, 0, 2.67]], "born_charges_e": [{"site": "Mg1", "mean": 2.02, "tensor": [[2.17, 0.02, 0], [-0.05, 1.76, 0], [0, 0, 2.14]]}, {"site": "Mg2", "mean": 1.98, "tensor": [[2.1, -0.02, 0], [-0.08, 1.71, 0], [0, 0, 2.14]]}, {"site": "Mg3", "mean": 2.04, "tensor": [[2.14, -0.01, 0], [-0.08, 2.18, 0], [0, 0, 1.81]]}, {"site": "Mg4", "mean": 2.06, "tensor": [[1.93, 0.04, 0.1], [0.05, 2.17, -0.03], [0.12, -0.02, 2.08]]}, {"site": "Si1", "mean": 3.43, "tensor": [[3.68, -0.18, 0], [-0.15, 3.28, 0], [0, 0, 3.33]]}, {"site": "Si2", "mean": 3.13, "tensor": [[2.95, -0.06, 0], [-0.08, 3.34, 0], [0, 0, 3.1]]}, {"site": "O1", "mean": -1.78, "tensor": [[-1.35, -0.04, 0], [0.02, -2.57, 0], [0, 0, -1.41]]}, {"site": "O2", "mean": -1.74, "tensor": [[-2.14, 0.43, 0], [0.42, -1.56, 0], [0, 0, -1.52]]}, {"site": "O3", "mean": -1.94, "tensor": [[-2.24, 0.26, 0], [0.22, -1.83, 0], [0, 0, -1.74]]}, {"site": "O4", "mean": -1.85, "tensor": [[-1.86, -0.05, -0.1], [-0.03, -1.77, -0.09], [-0.1, -0.09, -1.91]]}, {"site": "O5", "mean": -1.8, "tensor": [[-1.68, -0.11, -0.39], [-0.13, -1.57, -0.22], [-0.41, -0.21, -2.16]]}, {"site": "F", "mean": -1.13, "tensor": [[-1.12, -0.12, 0], [-0.12, -1.16, -0.18], [0.03, -0.16, -1.1]]}], "infrared_active_frequencies_cm-1": [109, 169, 177, 189, 196, 197, 198, 199, 236, 244, 247, 257, 258, 261, 276, 281, 286, 292, 300, 306, 316, 337, 338, 346, 352, 366, 368, 373, 377, 378, 386, 400, 405, 416, 416, 423, 431, 432, 438, 440, 446, 456, 462, 466, 483, 488, 489, 496, 504, 508, 512, 522, 528, 543, 559, 560, 581, 586, 610, 611, 617, 636, 645, 688, 703, 747, 832, 836, 863, 867, 891, 942, 954], "permittivity_that_each_adds": [0.0, 0.06, 0.11, 0.02, 0.11, 0.0, 0.09, 0.29, 0.05, 0.01, 0.06, 0.19, 0.01, 0.01, 0.0, 0.01, 0.0, 0.0, 0.08, 0.0, 0.01, 0.07, 0.17, 0.03, 0.27, 0.07, 0.23, 0.12, 0.38, 0.04, 0.66, 0.41, 0.24, 0.0, 0.04, 0.01, 0.06, 0.0, 0.0, 0.02, 0.18, 0.02, 0.01, 0.01, 0.02, 0.09, 0.01, 0.07, 0.07, 0.01, 0.04, 0.01, 0.03, 0.01, 0.04, 0.03, 0.0, 0.0, 0.03, 0.0, 0.01, 0.04, 0.06, 0.19, 0.13, 0.01, 0.01, 0.0, 0.03, 0.04, 0.06, 0.02, 0.05], "other_optical_frequencies_cm-1": [117, 125, 127, 162, 187, 190, 191, 195, 198, 202, 211, 221, 222, 223, 224, 225, 237, 240, 245, 252, 256, 257, 258, 263, 267, 279, 285, 286, 289, 293, 312, 314, 316, 335, 339, 348, 350, 353, 355, 356, 357, 360, 362, 368, 370, 380, 384, 385, 388, 391, 398, 400, 401, 402, 406, 409, 418, 420, 426, 427, 432, 433, 440, 441, 446, 446, 454, 458, 461, 467, 467, 468, 478, 479, 481, 496, 500, 502, 504, 509, 514, 521, 535, 552, 553, 556, 558, 559, 577, 578, 580, 580, 611, 611, 613, 621, 621, 646, 692, 692, 695, 843, 845, 853, 856, 859, 902, 903, 965, 980], "highest_polar_longitudinal_frequency_cm-1": 1005}, "ground_state": {"method": "r²SCAN", "program": "dft", "energy_above_hull_meV_per_atom": 36, "magnetic_order": "none"}, "notes_on_the_results": {"notes": ["Of the 5.25 that the ions add to the mean permittivity, 0.66 comes from the vibration at 386 cm⁻¹ (kinetic energy 58% Mg and 37% O). The lowest vibration that adds 0.1 or more is at 177 cm⁻¹ (39% Mg, 27% O, 22% F and 13% Si), and adds 0.11. The polar vibrations' mean frequency, weighted by what each adds and taken over inverse squares, is 334 cm⁻¹.", "The lowest optical vibration's kinetic energy is 43% O, 36% Mg and 19% Si, and the highest one's 59% O and 39% Si.", "The structure's symmetry forbids piezoelectricity."]}, "run_times": {"this_property": ["r²SCAN DFPT Γ-point phonons, permittivity and Born charges with their ground state (62 atoms, 16 k-points, further k-points of its own for the field's response): 3.5 min on 16 vCPUs (Intel Xeon)."]}}